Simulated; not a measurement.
{"formula": "RbCe2(PO4)3", "space_group": "R-3c", "property": "electric field gradients and quadrupole couplings", "method": {"name": "r²SCAN", "program": "dft", "known_error": "In our tests on 74 crystals, 83 quadrupole couplings of various elements lay typically 10% from the measured ones, and within 25% four times in five, though small ones can be far off."}, "notes": ["The gradients are for atoms at rest. Vzz is the tensor's principal value of largest size. A coupling is the size of eQVzz/h, for the isotope's tabulated quadrupole moment Q (Stone, IAEA, INDC(NDS)-0833, 2021). A site's number counts its element's sites in the structure's order.", "Spin–orbit coupling is left out, which can move the gradients at and beside Ce. In our tests it moved some heavy elements' by next to nothing, and Bi's in Bi₂Se₃ by over half.", "The remaining notes are on the crystal's structure and ground state.", "The gap in r²SCAN is typically 20 to 30% too narrow, by our tests."], "values": {"sites": {"Rb": {"Vzz_1e21_V_per_m2": -5.81, "asymmetry": 0.0, "Vzz_axis": "along c", "isotope": "87Rb", "quadrupole_coupling_size_MHz": 18.7, "highest_NQR_line_MHz": 9.37}, "Ce": {"Vzz_1e21_V_per_m2": -6.13, "asymmetry": 0.0}, "P": {"Vzz_1e21_V_per_m2": -0.177, "asymmetry": 0.02}, "O1": {"Vzz_1e21_V_per_m2": 8.51, "asymmetry": 0.09, "isotope": "17O", "quadrupole_coupling_size_MHz": 5.27, "highest_NQR_line_MHz": 1.58}, "O2": {"Vzz_1e21_V_per_m2": 8.3, "asymmetry": 0.09, "isotope": "17O", "quadrupole_coupling_size_MHz": 5.14, "highest_NQR_line_MHz": 1.54}}}, "structure": {"cell": {"a": 9.116, "c": 25.547}, "sites": [["Rb", "6b", 0, 0, 0], ["Ce", "12c", 0, 0, 0.1517], ["P", "18e", 0.2916, 0, 0.25], ["O", "36f", 0.0217, 0.2011, 0.9043], ["O", "36f", 0.0427, 0.2175, 0.2021]], "relaxed_in": "r²SCAN", "starting_structure": "a guess, made by putting other elements into another crystal's structure, and relaxing or resizing it with learned potentials"}, "ground_state": {"method": "r²SCAN", "program": "dft", "energy_above_hull_meV_per_atom": 0, "magnetic_order": "none"}, "run_times": {"this_property": ["r²SCAN single point with electric field gradients (36 atoms, 4×4×4 k-mesh): 11 s on 16 vCPUs (Intel Xeon)."]}}